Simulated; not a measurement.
{"formula": "FeCo3", "space_group": "Pm-3m", "property": "orbital make-up of the electronic states", "method": {"name": "r²SCAN, with Löwdin's projections of the states", "program": "our DFT code", "known_error": "In our tests on 61 crystals, our DFT code and VASP agreed within 0.05 eV on a centre and 1 point on a share nine times in ten, but another choice of orbitals often changes a share by 10 to 60% of itself, and typically moves a centre by 0.1 eV, or by 0.3 for an early metal's d and 0.7 for a metal's p."}, "notes": ["Our DFT code projects the states on free atoms' orbitals, made orthogonal by Löwdin's method, and our own script averages over energy, so counts and shares are approximate.", "A shell's centre is the mean energy of the middle 80% of its filled states, over all its element's atoms, and its marks are the means around their 10% and 90% points. Its count includes its share of the bonds, so a formally empty shell has one too.", "Energies are from the Fermi level, and states are counted down to −12 eV. A shell may have gaps between its marks, so its centre is a mean and needn't be a level. Weight in a distant band can pull a mark far out, and the centre too.", "Densities of states are of both spins, and are converged to about 5%, except beside narrow peaks and in dips. Those at the Fermi level are averaged over about 0.1 eV, so beside a steep edge they take in its tail.", "The rest of the states lies in shells that aren't named, such as most elements' outer s, or in no orbital, as between the atoms. Most metals' empty p shells aren't projected on, so their neighbours' counts and shares take in part of that weight.", "The remaining notes are on the crystal's structure and ground state.", "r²SCAN puts the magnetic metals Cr, Fe and Co too low in energy beside many of their compounds, so one that has been made can seem unstable, most of all where that element is among its competing phases.", "r²SCAN can give a metal moments that are too large, or that the real one lacks, and can choose the wrong order."], "values": {"filled_shells": {"Fe 3d": {"electrons_per_atom": 6.7, "centre_eV": -2.99, "lower_mark_eV": -5.1, "upper_mark_eV": -1.0}, "Co 3d": {"electrons_per_atom": 7.8, "centre_eV": -2.72, "lower_mark_eV": -4.8, "upper_mark_eV": -0.9}}, "states_at_the_fermi_level_per_eV_per_atom": 0.54, "mean_states_per_eV_per_atom_in_ranges_from_the_fermi_level": {"−1.5 to 0 eV": 1.14, "−0.3 to 0 eV": 0.62, "0 to 0.3 eV": 0.62, "0 to 1.5 eV": 0.89}, "shares_at_the_fermi_level_percent": {"Co 3d": 66, "Fe 3d": 16, "the rest": 18}, "states_at_the_fermi_level_per_eV_per_atom_of_its_element": {"Fe 3d": 0.35, "Co 3d": 0.47}}, "structure": {"cell": {"a": 3.536}, "sites": [["Fe", "1a", 0, 0, 0], ["Co", "3c", 0, 0.5, 0.5]], "relaxed_in": "r²SCAN", "starting_structure": "a calculated one from the Materials Project"}, "ground_state": {"method": "r²SCAN", "program": "our DFT code", "energy_above_hull_meV_per_atom": 97, "magnetic_order": "ferromagnetic"}, "notes_on_the_results": {"notes": ["Within 1.5 eV of the Fermi level the density of states, per eV and atom and averaged over about 0.1 eV, is highest (2.13) at the lower end of that range. Within 1.5 eV of the Fermi level it is lowest (0.54) at the Fermi level."]}, "run_times": {"this_property": ["Our DFT code, r²SCAN single point with density of states (4 atoms, 10×10×10 k-mesh, 19×19×19 k-mesh for the density of states, spin-polarised): 30 s on 4 vCPUs (AMD EPYC)."]}}